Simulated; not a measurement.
{"material": "amorphous SiO₂/largely crystalline HfO₂ with an oxide layer of B, at 3.6×10¹⁴ cations/cm²", "family": "thinner and thicker dipole layers between amorphous silica and largely crystalline hafnia", "design": {"dopant": "B", "codopant": null, "share": 50, "cations": 4}, "added_cations_1e14_per_cm2": {"B": 3.63}, "method": "Learned potentials made this structure. NEP89 quenched the two films, and PET-MAD relaxed them, and then, with every mass set to 25 u, melted the middle of the stack at 5000 K, held it at 3200 K for 4.5 ps, cooled it to 1400 K in 9 ps and then to 100 K, and relaxed it. r²SCAN at 500 eV (PAW, Γ point, dipole correction) then relaxed it for up to 12 steps, towards 0.12 eV/Å. Atoms tagged 0 stayed where the potentials put them, and those tagged 2 moved as one body. The undoped stacks' and crystalline oxides' values were calculated beforehand in the DFT code, with the same PAW files. A threshold shift is the vacuum step of a blank, which is the same stack with a layer of HfO₂, less this stack's. The blank's layer has as many cations as this one. What HSE06 adds to the blank is taken from a blank with eight. No cell was tested for whether bonds still join the silica to the hafnia.", "check_against_measurements": "At this dose the method failed its check. With La, Al and Y, mean shifts from the blank were 0.165 V off, where predicting no shift gives 0.166, though the three came out in the measured order. From the stack with no layer, which wasn't the check's zero, they were 0.05 V off. The measured values were interpolated or scaled from other doses, and the other elements and quantities are unchecked at this one. No measured shift was compared for B.", "limits": "There is no silicon channel, gate metal or fixed charge, and the layer was put at the interface by hand. The potentials have no explicit long-range electrostatics. PET-MAD's energies favour large dipoles more than r²SCAN's do, so it probably exaggerates differences between layers. The slab's free faces can set its gap. The melt's height is fixed by an assumed volume for each oxide, which the added thickness mostly repeats.", "note": "This is one small glass. Its step scatters from glass to glass by 0.6 to 1.2 V, depending on the layer, so only the mean of many is a prediction. A state's shares are as the DFT code divides it among the atoms, and another division would give other shares.", "zero_of_the_shifts": "The blank only adds HfO₂ to HfO₂, which should shift nothing, yet its vacuum step lies 0.21 ± 0.05 V from that of the stack with no layer, for an unknown cause. So the zero of these shifts is unsure by about that much, and those from the blank were mostly more negative than the measured ones. This layer's mean shift is negative from the blank and positive from the stack with no layer, so the calculation doesn't show which way it moves a threshold.", "threshold_shift_of_all_cells_V": {"mean": -0.098, "standard_error": 0.08, "cells": 127, "mean_from_the_stack_with_no_layer": 0.111}, "r2SCAN": {"vacuum_step_hafnia_less_silica_eV": -1.812, "slab_gap_eV": 4.441, "highest_filled_state_shares": {"Si": 0.0, "O": 0.95, "Hf": 0.05, "B": 0.0}, "lowest_empty_state_shares": {"Si": 0.0, "O": 0.39, "Hf": 0.61, "B": 0.0}, "threshold_shift_V": -0.013, "largest_force_left_eV_per_angstrom": 0.106, "dopants": {"B": {"effective_coordination_number": 2.98, "oxygen_bond_angstrom": 1.366, "share_of_its_oxygens_on_Si": 0.64, "share_of_its_oxygens_on_Hf": 0.27}}, "Si_O_Si_bridges": 43, "oxygens_on_one_Si": 10, "O_O_bonds": 0}, "structure_from_the_learned_potentials": {"cell_angstrom": [10.5, 10.5, 28.0], "elements": "Si O Si O O O O O O Si O O Si O O O Si O O O Si O O O Si O O O O O Si O Si Si Si Si Si Si O O O O O Si Si O O O Si O O Si O Si Si O O Si O Si O O O O Si O O O O O Si O O Hf O O O O O O O O Hf Hf O Hf O O Hf O O O O O O O O O Hf Hf Hf Hf Hf Hf Hf O Hf O O O O O Hf Hf Hf Hf O O O Hf O O O Hf O O O Hf O O O O O Hf Hf O O O O Hf O Hf O O O B O B O B B O O O", "tags": "0010100110000100011111110000010100001110001101101101011001100100011011102112212211121121212121122212121112211112112122112222112222121221121212211111111111", "positions_angstrom": [[4.132, 8.754, 6.069], [2.688, 8.373, 5.367], [9.562, 7.194, 13.536], [7.721, 10.191, 6.43], [8.46, 7.624, 12.431], [3.812, 10.216, 6.676], [1.936, 1.716, 6.187], [4.624, 2.057, 10.378], [2.437, 8.642, 12.201], [5.612, 3.394, 6.78], [0.353, 2.418, 8.277], [10.269, 0.332, 6.783], [8.254, 7.881, 8.604], [9.372, 2.646, 10.502], [8.756, 3.938, 8.039], [3.432, 5.638, 8.487], [9.342, 2.672, 8.87], [2.132, 2.892, 10.491], [2.989, 0.546, 13.432], [6.964, 3.26, 10.618], [3.797, 8.022, 11.508], [4.804, 4.662, 10.582], [7.467, 1.272, 12.278], [1.379, 6.38, 10.158], [0.407, 1.832, 6.738], [3.043, 1.366, 8.456], [9.001, 9.326, 8.587], [4.945, 4.82, 6.357], [0.233, 7.231, 5.688], [0.397, 6.74, 12.711], [9.237, 6.753, 6.127], [3.579, 7.797, 9.926], [8.638, 3.799, 6.412], [2.546, 6.866, 9.112], [3.883, 5.871, 6.932], [1.753, 7.31, 6.214], [0.454, 5.812, 11.377], [7.47, 2.047, 13.75], [2.65, 0.362, 10.823], [9.83, 2.774, 5.911], [2.514, 5.866, 6.037], [5.71, 3.415, 8.385], [8.33, 3.306, 13.032], [1.504, 1.178, 13.761], [7.04, 8.724, 6.211], [4.936, 4.424, 13.194], [0.398, 10.482, 13.755], [8.46, 1.379, 8.392], [5.505, 3.336, 9.967], [4.647, 9.409, 11.819], [4.424, 7.41, 6.957], [8.079, 6.553, 11.304], [5.634, 8.903, 5.406], [5.244, 5.397, 11.94], [8.108, 2.617, 11.538], [9.16, 6.843, 7.75], [8.917, 5.226, 5.699], [3.088, 1.673, 10.022], [7.692, 7.371, 9.989], [3.354, 1.25, 6.888], [6.888, 8.104, 7.732], [9.38, 5.644, 10.922], [7.098, 3.296, 6.115], [4.581, 2.198, 6.376], [8.854, 0.055, 7.542], [1.589, 1.896, 15.176], [4.186, 6.403, 16.309], [1.863, 7.658, 7.834], [6.813, 5.731, 11.856], [4.364, 6.708, 12.213], [3.184, 10.118, 12.147], [8.114, 7.74, 5.464], [9.231, 1.589, 22.579], [7.252, 1.386, 16.913], [7.935, 3.422, 16.842], [6.422, 1.587, 22.629], [9.232, 5.091, 22.576], [8.065, 8.594, 19.021], [1.492, 3.338, 20.817], [3.987, 8.588, 22.58], [8.375, 10.116, 16.969], [0.274, 5.071, 19.155], [1.686, 8.832, 17.282], [0.026, 10.336, 22.206], [8.421, 1.57, 18.752], [4.388, 3.447, 18.556], [3.982, 1.594, 22.575], [5.372, 8.297, 18.382], [7.859, 1.588, 21.106], [5.915, 10.263, 16.911], [4.023, 6.837, 20.62], [5.865, 4.847, 15.352], [9.238, 8.59, 22.58], [5.574, 1.87, 18.128], [5.319, 5.16, 18.396], [3.979, 5.091, 22.58], [6.421, 5.087, 22.63], [4.017, 3.345, 20.62], [8.092, 5.438, 16.015], [5.276, 6.838, 22.206], [7.002, 8.54, 17.24], [2.611, 5.089, 21.104], [9.26, 3.558, 18.449], [9.607, 6.645, 18.602], [4.003, 6.718, 18.366], [6.742, 3.338, 20.816], [0.029, 6.838, 22.201], [0.652, 0.17, 17.616], [8.555, 7.163, 16.96], [0.12, 8.421, 18.551], [9.942, 5.112, 16.906], [9.268, 3.337, 20.622], [1.462, 4.795, 17.547], [1.988, 1.622, 17.082], [7.859, 5.088, 21.106], [4.437, 10.339, 18.413], [9.271, 10.337, 20.622], [1.172, 5.089, 22.627], [3.027, 3.465, 17.026], [9.5, 10.149, 18.575], [1.172, 1.587, 22.633], [6.428, 8.59, 22.631], [6.745, 10.337, 20.814], [5.271, 3.338, 22.204], [8.14, 5.186, 18.995], [6.456, 6.965, 15.897], [6.747, 6.84, 20.819], [5.279, 10.336, 22.204], [1.495, 10.339, 20.818], [4.022, 10.335, 20.623], [1.925, 6.769, 17.371], [9.272, 6.84, 20.62], [0.539, 2.863, 17.776], [2.614, 8.589, 21.106], [2.608, 1.589, 21.106], [3.06, 1.546, 18.951], [2.867, 5.026, 19.032], [1.498, 6.84, 20.812], [8.919, 5.945, 14.362], [0.022, 3.337, 22.206], [1.38, 8.996, 15.353], [7.864, 8.588, 21.107], [1.179, 8.587, 22.629], [2.978, 8.676, 18.925], [1.124, 2.173, 12.555], [5.593, 3.986, 14.283], [9.806, 8.491, 14.43], [1.411, 3.13, 11.63], [7.955, 1.25, 15.02], [0.392, 9.333, 14.503], [5.378, 6.122, 15.828], [3.144, 10.356, 16.939], [0.983, 4.388, 11.872], [6.073, 2.718, 14.354]]}, "structure_after_r2SCAN": {"cell_angstrom": [10.5, 10.5, 28.0], "elements": "Si O Si O O O O O O Si O O Si O O O Si O O O Si O O O Si O O O O O Si O Si Si Si Si Si Si O O O O O Si Si O O O Si O O Si O Si Si O O Si O Si O O O O Si O O O O O Si O O Hf O O O O O O O O Hf Hf O Hf O O Hf O O O O O O O O O Hf Hf Hf Hf Hf Hf Hf O Hf O O O O O Hf Hf Hf Hf O O O Hf O O O Hf O O O Hf O O O O O Hf Hf O O O O Hf O Hf O O O B O B O B B O O O", "tags": "0010100110000100011111110000010100001110001101101101011001100100011011102112212211121121212121122212121112211112112122112222112222121221121212211111111111", "positions_angstrom": [[4.132, 8.754, 6.069], [2.688, 8.373, 5.367], [10.166, 7.4, 13.515], [7.721, 10.191, 6.43], [8.834, 7.682, 12.608], [3.812, 10.216, 6.676], [1.936, 1.716, 6.187], [4.704, 2.069, 10.363], [2.813, 8.785, 12.398], [5.612, 3.394, 6.78], [0.353, 2.418, 8.277], [10.269, 0.332, 6.783], [8.254, 7.881, 8.604], [9.492, 2.666, 10.489], [8.756, 3.938, 8.039], [3.432, 5.638, 8.487], [9.342, 2.672, 8.87], [2.221, 2.918, 10.496], [3.727, 0.684, 13.346], [7.081, 3.182, 10.612], [3.979, 8.045, 11.506], [5.016, 4.64, 10.774], [7.793, 1.455, 12.523], [1.369, 6.252, 10.006], [0.407, 1.832, 6.738], [3.043, 1.366, 8.456], [9.001, 9.326, 8.587], [4.945, 4.82, 6.357], [0.233, 7.231, 5.688], [0.82, 6.915, 12.49], [9.237, 6.753, 6.127], [3.516, 7.789, 9.988], [8.638, 3.799, 6.412], [2.546, 6.866, 9.112], [3.883, 5.871, 6.932], [1.753, 7.31, 6.214], [0.61, 5.8, 11.342], [7.989, 2.389, 13.886], [2.8, 0.394, 10.874], [9.83, 2.774, 5.911], [2.514, 5.866, 6.037], [5.71, 3.415, 8.385], [8.634, 3.602, 12.926], [2.364, 1.401, 13.926], [7.04, 8.724, 6.211], [5.38, 4.674, 13.485], [1.214, 10.767, 14.09], [8.46, 1.379, 8.392], [5.612, 3.34, 9.992], [4.934, 9.398, 11.545], [4.424, 7.41, 6.957], [8.321, 6.694, 11.433], [5.634, 8.903, 5.406], [5.499, 5.467, 12.076], [8.283, 2.723, 11.567], [9.16, 6.843, 7.75], [8.917, 5.226, 5.699], [3.164, 1.696, 10.014], [7.89, 7.473, 10.095], [3.354, 1.25, 6.888], [6.888, 8.104, 7.732], [9.518, 5.677, 11.029], [7.098, 3.296, 6.115], [4.581, 2.198, 6.376], [8.854, 0.055, 7.542], [2.766, 2.124, 15.29], [5.363, 6.924, 16.444], [1.863, 7.658, 7.834], [7.034, 5.893, 11.944], [4.539, 6.741, 12.217], [3.6, 10.205, 12.091], [8.114, 7.74, 5.464], [10.62, 1.967, 22.7], [8.502, 1.754, 17.067], [9.197, 3.774, 17.025], [7.811, 1.965, 22.75], [10.621, 5.47, 22.698], [9.383, 9.008, 19.14], [2.881, 3.716, 20.939], [5.376, 8.966, 22.701], [9.669, 10.522, 17.056], [1.614, 5.409, 19.268], [2.916, 9.199, 17.364], [1.415, 10.714, 22.327], [9.758, 1.95, 18.916], [5.697, 3.828, 18.653], [5.371, 1.972, 22.696], [6.694, 8.648, 18.544], [9.248, 1.967, 21.228], [7.191, 10.609, 17.095], [5.412, 7.215, 20.742], [6.813, 5.29, 15.33], [10.627, 8.968, 22.701], [6.887, 2.255, 18.269], [6.625, 5.538, 18.425], [5.368, 5.47, 22.702], [7.81, 5.465, 22.752], [5.406, 3.723, 20.742], [9.304, 5.766, 16.292], [6.665, 7.216, 22.327], [8.314, 8.894, 17.389], [4.0, 5.467, 21.226], [10.602, 3.92, 18.59], [11.014, 7.029, 18.706], [5.306, 7.11, 18.499], [8.131, 3.717, 20.938], [1.418, 7.216, 22.323], [1.973, 0.565, 17.787], [9.878, 7.539, 17.104], [1.434, 8.844, 18.728], [11.235, 5.469, 17.022], [10.657, 3.715, 20.744], [2.772, 5.156, 17.642], [3.293, 1.981, 17.171], [9.248, 5.467, 21.227], [5.696, 10.668, 18.521], [10.66, 10.715, 20.743], [2.562, 5.467, 22.749], [4.342, 3.819, 17.106], [10.793, 10.552, 18.684], [2.561, 1.965, 22.754], [7.817, 8.968, 22.753], [8.134, 10.715, 20.935], [6.66, 3.717, 22.325], [9.501, 5.581, 19.103], [7.691, 7.238, 16.165], [8.136, 7.218, 20.941], [6.668, 10.715, 22.326], [2.884, 10.717, 20.939], [5.411, 10.713, 20.744], [3.106, 7.147, 17.56], [10.661, 7.218, 20.741], [1.859, 3.236, 17.866], [4.003, 8.968, 21.227], [3.997, 1.967, 21.228], [4.388, 1.901, 19.045], [4.2, 5.386, 19.136], [2.887, 7.218, 20.933], [9.827, 6.149, 14.5], [1.411, 3.715, 22.327], [2.021, 9.132, 15.621], [9.253, 8.967, 21.228], [2.568, 8.965, 22.75], [4.283, 9.051, 19.034], [1.818, 2.418, 12.818], [6.255, 4.352, 14.469], [10.579, 8.723, 14.307], [1.736, 3.229, 11.736], [8.777, 1.743, 15.095], [1.138, 9.526, 14.667], [6.53, 6.524, 15.946], [4.406, 10.671, 16.998], [1.145, 4.426, 11.935], [6.668, 3.056, 14.608]]}, "run_times": ["melt and quench of 2 cells with the learned potential PET-MAD, 64 runs (154 atoms): 2,157 to 5,452 s each on 4 vCPUs (AMD EPYC, Intel Xeon).", "r²SCAN relaxation, 128 runs (154 atoms): 102 to 802 s each on 16 vCPUs (AMD EPYC, Intel Xeon).", "HSE06 single point, 4 runs (154 atoms): 323 to 417 s each on 16 vCPUs (AMD EPYC)."]}